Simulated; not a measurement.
{"material": "amorphous SiO₂/largely crystalline HfO₂ with an oxide layer of Ca", "family": "dipole layers between amorphous silica and largely crystalline hafnia", "design": {"dopant": "Ca", "codopant": null, "share": 50}, "added_cations_1e14_per_cm2": {"Ca": 7.26}, "method": "Learned potentials made this structure. NEP89 quenched the two films, and PET-MAD relaxed them, and then, with every mass set to 25 u, melted the middle of the stack at 5000 K, held it at 3200 K for 4.5 ps, cooled it to 1400 K in 9 ps and then to 100 K, and relaxed it. r²SCAN at 500 eV (PAW, Γ point, dipole correction) then relaxed it for up to 12 steps, towards 0.12 eV/Å. Atoms tagged 0 stayed where the potentials put them, and those tagged 2 moved as one body. The undoped stacks' and crystalline oxides' values were calculated beforehand in the DFT code, with the same PAW files. A threshold shift is the vacuum step of a blank, which is the same stack with a layer of HfO₂, less this stack's.", "check_against_measurements": "This method missed its check: for six elements, differences between mean shifts were 0.32 V off, where 0.25 was allowed and predicting no change gives 0.44. That supports a large change's direction, and not its size. The other quantities are unchecked. No measured shift was compared for Ca.", "limits": "There is no silicon channel, gate metal or fixed charge, and the layer was put at the interface by hand. The potentials have no explicit long-range electrostatics. PET-MAD's energies favour large dipoles more than r²SCAN's do, so it probably exaggerates differences between layers. The slab's free faces can set its gap. The melt's height is fixed by an assumed volume for each oxide, which the added thickness mostly repeats.", "note": "This is one small glass. Its step scatters from glass to glass by 0.6 to 1.2 V, depending on the layer, so only the mean of many is a prediction. A state's shares are as the DFT code divides it among the atoms, and another division would give other shares.", "zero_of_the_shifts": "The blank only adds HfO₂ to HfO₂, which should shift nothing, yet its vacuum step lies 0.26 ± 0.05 V from that of the stack with no layer, for an unknown cause. So the zero of these shifts is unsure by about that much, and those from the blank were mostly more negative than the measured ones.", "threshold_shift_of_all_cells_V": {"mean": -0.842, "standard_error": 0.079, "cells": 128, "mean_from_the_stack_with_no_layer": -0.578}, "r2SCAN": {"vacuum_step_hafnia_less_silica_eV": -2.677, "slab_gap_eV": 3.092, "highest_filled_state_shares": {"O": 0.94, "Si": 0.04, "Hf": 0.0, "Ca": 0.02}, "lowest_empty_state_shares": {"O": 0.39, "Si": 0.0, "Hf": 0.61, "Ca": 0.0}, "threshold_shift_V": 1.448, "largest_force_left_eV_per_angstrom": 0.06, "dopants": {"Ca": {"effective_coordination_number": 4.6, "oxygen_bond_angstrom": 2.319, "share_of_its_oxygens_on_Si": 0.52, "share_of_its_oxygens_on_Hf": 0.43}}, "Si_O_Si_bridges": 44, "oxygens_on_one_Si": 8, "O_O_bonds": 0}, "structure_from_the_learned_potentials": {"cell_angstrom": [10.5, 10.5, 29.0], "elements": "O Si O O Si Si O O O O O Si O Si O Si O O Si O O O O Si Si O Si O Si O Si O O O Si Si O O Si O O O Si O Si O Si Si Si O O O Si Si O O O Si O O O O O O O Si O O O O O O O O O Hf Hf O O O O O O O O Hf O O O O O O O Hf O O O O O O Hf Hf O O O O Hf O Hf Hf O O O Hf Hf O O O O Hf O O O Hf O Hf O O O Hf Hf Hf O Hf O Hf O Hf Hf Hf Hf O O Hf O Ca O Ca O Ca O Ca Ca Ca Ca O O Ca O O", "tags": "1000001100100110001011011011110010101011100100010011000011100010000010102122111222221221122212122111122111111221111212211121222222222211112211111111111111111111", "positions_angstrom": [[8.436, 9.355, 9.819], [5.124, 1.172, 6.413], [5.323, 3.706, 8.751], [8.865, 1.651, 6.116], [7.66, 2.62, 6.635], [10.136, 1.412, 7.086], [7.466, 1.936, 12.549], [3.512, 0.441, 10.685], [8.237, 4.099, 6.382], [4.528, 6.225, 8.757], [0.139, 8.579, 12.523], [8.641, 9.618, 8.243], [7.549, 8.554, 5.391], [3.459, 1.054, 12.191], [2.896, 2.598, 12.193], [0.167, 6.698, 8.777], [8.772, 8.165, 7.541], [3.753, 8.69, 9.218], [2.822, 9.955, 9.597], [9.89, 0.076, 7.964], [9.404, 4.285, 10.285], [4.994, 1.187, 12.736], [0.75, 8.021, 7.981], [0.999, 8.172, 11.24], [9.775, 9.412, 13.678], [2.434, 0.303, 8.277], [7.312, 8.69, 10.811], [7.826, 7.557, 11.796], [2.271, 3.713, 11.165], [3.355, 4.36, 10.171], [5.025, 7.752, 8.802], [9.002, 6.321, 5.572], [6.09, 1.764, 10.434], [10.246, 2.674, 8.115], [9.086, 1.619, 12.3], [6.013, 2.256, 8.948], [9.127, 0.064, 12.751], [3.163, 4.462, 7.354], [10.112, 2.962, 9.799], [1.714, 4.859, 12.187], [6.628, 9.952, 11.627], [3.552, 1.296, 6.033], [1.809, 5.321, 7.051], [0.339, 10.036, 14.712], [9.44, 5.14, 6.601], [1.423, 5.681, 8.604], [2.34, 0.419, 6.667], [2.278, 6.164, 13.038], [8.935, 7.883, 5.932], [7.305, 10.165, 7.518], [1.48, 9.391, 10.324], [9.811, 2.558, 13.379], [4.047, 4.688, 8.746], [1.264, 8.144, 6.432], [5.156, 1.198, 8.051], [0.493, 4.634, 6.331], [6.17, 8.007, 9.88], [6.317, 1.022, 11.836], [9.468, 1.717, 10.716], [9.471, 5.82, 8.078], [0.996, 1.225, 6.261], [10.416, 8.448, 5.528], [2.274, 7.395, 11.881], [2.024, 6.709, 6.185], [6.22, 2.295, 5.923], [6.49, 9.203, 6.47], [7.465, 2.416, 8.239], [5.609, 8.139, 7.326], [0.039, 7.142, 10.341], [2.268, 9.375, 6.144], [1.186, 2.959, 10.272], [5.518, 10.246, 5.735], [4.397, 5.009, 23.559], [2.725, 4.868, 16.478], [6.881, 10.258, 21.791], [8.356, 3.259, 23.178], [9.324, 6.722, 19.29], [5.654, 8.463, 19.982], [8.82, 8.393, 14.453], [1.632, 3.255, 21.792], [4.399, 8.507, 23.555], [6.878, 3.26, 21.796], [9.604, 3.267, 21.591], [4.4, 1.508, 23.556], [2.539, 8.224, 16.426], [5.766, 5.009, 22.086], [4.357, 10.26, 21.599], [5.3, 3.101, 17.9], [5.931, 4.885, 16.049], [1.632, 6.755, 21.795], [1.957, 1.503, 23.606], [9.651, 1.51, 23.544], [8.449, 1.255, 18.895], [0.518, 5.006, 22.078], [7.951, 6.572, 17.578], [7.211, 8.51, 23.607], [1.956, 5.003, 23.608], [0.273, 1.599, 19.94], [2.484, 6.463, 18.865], [5.644, 1.531, 19.991], [1.555, 1.699, 18.082], [0.521, 8.504, 22.075], [4.353, 6.761, 21.6], [5.188, 4.985, 19.795], [0.259, 8.39, 19.927], [2.446, 3.518, 18.958], [6.782, 1.684, 17.68], [0.154, 3.295, 17.773], [6.716, 8.283, 17.548], [0.522, 1.505, 22.074], [7.212, 1.508, 23.606], [2.29, 1.902, 16.307], [5.951, 10.236, 17.928], [9.682, 10.24, 19.451], [4.238, 3.052, 19.563], [1.957, 8.506, 23.606], [8.45, 8.74, 18.804], [6.88, 6.758, 21.796], [1.634, 10.256, 21.789], [1.469, 4.966, 17.932], [0.18, 6.712, 17.677], [5.344, 6.824, 17.938], [9.65, 5.011, 23.552], [9.332, 3.34, 19.341], [9.652, 8.507, 23.547], [8.357, 6.757, 23.179], [4.352, 3.264, 21.601], [9.604, 6.759, 21.59], [7.21, 5.008, 23.609], [3.102, 3.254, 23.185], [8.358, 10.257, 23.176], [5.769, 1.508, 22.084], [9.607, 10.259, 21.59], [3.104, 10.254, 23.182], [0.704, 10.253, 18.052], [6.606, 5.002, 17.892], [3.273, 1.166, 19.049], [4.243, 6.943, 19.573], [3.104, 6.754, 23.185], [5.77, 8.509, 22.084], [4.647, 10.244, 19.486], [8.144, 5.069, 19.623], [0.17, 5.028, 19.826], [1.608, 8.319, 18.088], [7.927, 3.44, 17.747], [1.143, 1.59, 14.362], [3.23, 8.817, 19.215], [9.301, 5.718, 11.93], [3.741, 6.188, 13.688], [9.792, 6.602, 15.364], [8.414, 5.459, 14.028], [7.798, 3.395, 14.592], [4.17, 6.572, 15.869], [2.147, 8.81, 14.285], [6.987, 7.228, 13.871], [2.608, 0.244, 13.251], [6.134, 8.134, 15.762], [4.238, 3.232, 15.87], [6.613, 1.854, 15.815], [1.145, 6.569, 14.115]]}, "structure_after_r2SCAN": {"cell_angstrom": [10.5, 10.5, 29.0], "elements": "O Si O O Si Si O O O O O Si O Si O Si O O Si O O O O Si Si O Si O Si O Si O O O Si Si O O Si O O O Si O Si O Si Si Si O O O Si Si O O O Si O O O O O O O Si O O O O O O O O O Hf Hf O O O O O O O O Hf O O O O O O O Hf O O O O O O Hf Hf O O O O Hf O Hf Hf O O O Hf Hf O O O O Hf O O O Hf O Hf O O O Hf Hf Hf O Hf O Hf O Hf Hf Hf Hf O O Hf O Ca O Ca O Ca O Ca Ca Ca Ca O O Ca O O", "tags": "1000001100100110001011011011110010101011100100010011000011100010000010102122111222221221122212122111122111111221111212211121222222222211112211111111111111111111", "positions_angstrom": [[8.436, 9.385, 9.817], [5.124, 1.172, 6.413], [5.323, 3.706, 8.751], [8.865, 1.651, 6.116], [7.66, 2.62, 6.635], [10.136, 1.412, 7.086], [7.529, 1.851, 12.496], [3.582, 0.457, 10.626], [8.237, 4.099, 6.382], [4.528, 6.225, 8.757], [0.23, 8.518, 12.544], [8.641, 9.618, 8.243], [7.549, 8.554, 5.391], [3.492, 1.024, 12.134], [2.89, 2.557, 12.187], [0.167, 6.698, 8.777], [8.772, 8.165, 7.541], [3.753, 8.69, 9.218], [2.837, 9.959, 9.582], [9.89, 0.076, 7.964], [9.449, 4.195, 10.273], [5.014, 1.21, 12.737], [0.75, 8.021, 7.981], [1.039, 8.157, 11.215], [9.807, 9.325, 13.668], [2.434, 0.303, 8.277], [7.334, 8.669, 10.783], [7.942, 7.527, 11.696], [2.259, 3.635, 11.108], [3.351, 4.321, 10.158], [5.025, 7.752, 8.802], [9.002, 6.321, 5.572], [6.097, 1.741, 10.432], [10.246, 2.674, 8.115], [9.135, 1.485, 12.228], [6.013, 2.256, 8.948], [9.139, -0.06, 12.705], [3.163, 4.462, 7.354], [10.139, 2.874, 9.777], [1.606, 4.796, 12.048], [6.608, 9.898, 11.632], [3.552, 1.296, 6.033], [1.809, 5.321, 7.051], [0.374, 9.986, 14.68], [9.44, 5.14, 6.601], [1.423, 5.681, 8.604], [2.34, 0.419, 6.667], [2.318, 6.047, 12.882], [8.935, 7.883, 5.932], [7.305, 10.165, 7.518], [1.507, 9.414, 10.347], [9.898, 2.419, 13.283], [4.047, 4.688, 8.746], [1.264, 8.144, 6.432], [5.156, 1.198, 8.051], [0.493, 4.634, 6.331], [6.172, 7.992, 9.881], [6.336, 0.975, 11.818], [9.496, 1.604, 10.65], [9.471, 5.82, 8.078], [0.996, 1.225, 6.261], [10.416, 8.448, 5.528], [2.314, 7.329, 11.789], [2.024, 6.709, 6.185], [6.22, 2.295, 5.923], [6.49, 9.203, 6.47], [7.465, 2.416, 8.239], [5.609, 8.139, 7.326], [0.053, 7.153, 10.33], [2.268, 9.375, 6.144], [1.219, 2.819, 10.227], [5.518, 10.246, 5.735], [4.62, 4.399, 23.177], [2.915, 4.227, 16.026], [7.104, 9.648, 21.409], [8.579, 2.648, 22.796], [9.556, 6.115, 18.93], [5.908, 7.859, 19.569], [8.878, 8.27, 14.435], [1.854, 2.645, 21.41], [4.622, 7.897, 23.174], [7.101, 2.649, 21.414], [9.827, 2.656, 21.209], [4.622, 0.898, 23.174], [2.782, 7.772, 16.155], [5.989, 4.399, 21.704], [4.58, 9.65, 21.217], [5.542, 2.512, 17.531], [6.162, 4.306, 15.701], [1.854, 6.145, 21.413], [2.18, 0.893, 23.224], [9.874, 0.9, 23.162], [8.709, 0.672, 18.471], [0.741, 4.395, 21.696], [8.167, 6.011, 17.237], [7.434, 7.899, 23.225], [2.179, 4.392, 23.226], [0.495, 1.016, 19.572], [2.744, 5.828, 18.436], [5.874, 0.931, 19.627], [1.811, 1.092, 17.734], [0.744, 7.894, 21.693], [4.576, 6.15, 21.218], [5.439, 4.37, 19.45], [0.482, 7.782, 19.578], [2.68, 2.936, 18.571], [7.022, 1.107, 17.256], [0.401, 2.67, 17.351], [6.898, 7.709, 17.286], [0.744, 0.894, 21.693], [7.435, 0.897, 23.224], [2.644, 1.293, 16.028], [6.168, 9.686, 17.574], [9.912, 9.655, 19.069], [4.467, 2.453, 19.18], [2.18, 7.896, 23.224], [8.689, 8.157, 18.462], [7.103, 6.148, 21.414], [1.857, 9.645, 21.408], [1.699, 4.351, 17.494], [0.416, 6.133, 17.34], [5.562, 6.182, 17.597], [9.873, 4.4, 23.17], [9.576, 2.728, 18.928], [9.874, 7.896, 23.165], [8.58, 6.146, 22.797], [4.574, 2.653, 21.219], [9.827, 6.149, 21.208], [7.432, 4.398, 23.227], [3.325, 2.644, 22.803], [8.58, 9.646, 22.794], [5.992, 0.897, 21.702], [9.83, 9.648, 21.208], [3.327, 9.644, 22.8], [0.96, 9.644, 17.732], [6.817, 4.412, 17.55], [3.492, 0.57, 18.747], [4.461, 6.329, 19.205], [3.326, 6.144, 22.803], [5.992, 7.898, 21.702], [4.872, 9.659, 19.116], [8.374, 4.449, 19.239], [0.396, 4.412, 19.434], [1.85, 7.716, 17.803], [8.176, 2.867, 17.317], [1.224, 1.511, 14.244], [3.459, 8.191, 18.944], [9.475, 5.617, 11.858], [3.816, 5.911, 13.392], [9.856, 6.388, 15.211], [8.519, 5.294, 13.867], [7.931, 3.219, 14.466], [4.306, 6.043, 15.536], [2.2, 8.716, 14.202], [7.093, 7.024, 13.652], [2.648, 0.146, 13.138], [6.183, 7.638, 15.55], [4.568, 2.55, 15.388], [6.779, 1.337, 15.421], [1.244, 6.45, 14.016]]}, "run_times": ["melt and quench of 2 cells with the learned potential PET-MAD, 64 runs (160 atoms): 2,224 to 5,007 s each on 4 vCPUs (AMD EPYC, Intel Xeon).", "r²SCAN relaxation, 128 runs (160 atoms): 94 to 841 s each on 16 vCPUs (AMD EPYC, Intel Xeon).", "HSE06 single point, 4 runs (160 atoms): 440 to 697 s each on 16 vCPUs (AMD EPYC, Intel Xeon)."]}